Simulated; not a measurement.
{"formula": "VCoB", "space_group": "Cmcm", "property": "relaxed structure and formation energy", "method": {"name": "r²SCAN", "program": "dft", "known_error": "On magnetic metals in our tests, it missed measured formation enthalpies by 0.08 eV per atom and volumes by 2% on average. Its competing phases and elements may have used any of our builds. Put on one zero, their energies agreed within 0.13 meV per atom in nine of ten, but about one magnetic run in fifty ended in another state."}, "notes": ["A learned potential took the relaxation's first steps, and DFT finished it. No distortion of lower symmetry was looked for, except any that an order of spins or orbitals brings, so the crystal may be unstable against one.", "The hull is built from a list of measured and predicted phases of these elements, in the same method. Most of those were relaxed by a learned potential and then loosely by DFT, which in a few left the potential's cell as it was.", "In our tests the cohesive energies of 22 transition metals missed by 0.4 eV per atom on average, and a compound carries its elements' errors in proportion.", "The states at the Fermi level are averaged over about 0.1 eV.", "The formation energy is relative to bcc V, ferromagnetic fcc Co (lower in r²SCAN than its usual form) and α-rhombohedral B.", "r²SCAN puts the magnetic metals Cr, Fe and Co too low in energy beside many of their compounds, so one that has been made can seem unstable, most of all where that element is among its competing phases. In our tests, the formation energies of CoSb, Co₂P, Zr₂Co, HfCo₂, FeGe, FeSi and Cr₃Si lay about 0.1 to 0.2 eV per atom above measured ones, but those of Pt's alloys with Cr or Fe (CrPt₃, FePt, FePt₃ and Fe₃Pt) lay about as far below.", "r²SCAN can give a metal moments that are too large, or that the real one lacks, and can choose the wrong order."], "values": {"formation_energy_eV_per_atom": -0.537, "energy_above_hull_meV_per_atom": 75, "cohesive_energy_eV_per_atom": 5.73, "band_gap_eV": 0.0, "states_at_fermi_level_per_eV_per_atom": 0.62, "unenhanced_sommerfeld_coefficient_mJ_per_K2_per_mol_of_atoms": 1.47, "density_g_per_cm3": 6.91, "volume_Å3_per_atom": 9.67, "magnetic_order": "ferromagnetic", "kind_of_order_is_decided_in_this_method": true, "net_moment_μB_per_formula_unit": 1.75, "dimensions_of_bonding": 3, "is_polar": false, "nearest_neighbours_Å": {"B–B": 1.74, "Co–B": 2.2, "V–B": 2.22}, "neighbours": {"V": "6 B (4 at 2.22 and 2 at 2.23 Å), 5 Co (4 at 2.57 and 1 at 2.75 Å) and 6 V (2 at 2.78, 2 at 2.92 and 2 at 3.01 Å)", "Co": "1 B at 2.20 Å, 4 Co at 2.45 Å and 5 V (4 at 2.57 and 1 at 2.75 Å)", "B": "2 B at 1.74 Å (115° apart), 1 Co at 2.20 Å and 6 V (4 at 2.22 and 2 at 2.23 Å)"}, "lowest_mixture_of_other_formulas": [{"formula": "VB", "space_group": "Cmcm", "share_of_atoms": 0.667, "formation_energy_eV_per_atom": -0.917, "structure_is_from": "the Materials Project"}, {"formula": "Co", "share_of_atoms": 0.333}], "energy_above_that_mixture_meV_per_atom": 75}, "structure": {"cell": {"a": 3.005, "b": 13.211, "c": 2.923}, "sites": [["V", "4c", 0, 0.0897, 0.25], ["Co", "4c", 0, 0.2979, 0.25], ["B", "4c", 0, 0.4646, 0.25]], "relaxed_in": "r²SCAN", "before_relaxation": {"source": "a calculated one from the Alexandria database", "space_group": "Cmcm", "cell": {"a": 3.056, "b": 12.891, "c": 2.946}, "sites": [["V", "4c", 0, 0.0936, 0.25], ["Co", "4c", 0, 0.2968, 0.25], ["B", "4c", 0, 0.4632, 0.25]]}}, "notes_on_the_results": {"notes": ["Another structure of this formula, one from OQMD in space group Pnma, lies 28 meV per atom above the crystal."]}, "run_times": {"relaxation_and_ground_state": ["The learned potential PET-OMat, first guess at the structure, which DFT may not use (6 atoms): 12 s on 4 vCPUs (AMD EPYC).", "r²SCAN single point, 11 runs: from 11 s (6 atoms, 768 k-points, spin-polarised, light settings) to 64 s (6 atoms, 1,408 k-points, spin-polarised) on 4 vCPUs (Intel Xeon), summing to 4.7 min.", "r²SCAN single point, 7 runs (spin-polarised): from 4 s (12 atoms, 270 k-points, light settings) to 49 s (24 atoms, 192 k-points, light settings) on 16 vCPUs, summing to 2.2 min.", "r²SCAN relaxation, 3 runs (spin-polarised): from 18 s (6 atoms, 630 k-points, 9 steps) to 40 s (12 atoms, 704 k-points, 6 steps) on 16 vCPUs (Intel Xeon), summing to 96 s.", "r²SCAN single point with band energies (6 atoms, 1,408 k-points, bands at 607 k-points, spin-polarised): 7 s on 16 vCPUs (AMD EPYC).", "Together these used 82 vCPU-minutes."]}}